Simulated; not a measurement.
{"formula": "CaCuF5", "space_group": "C2/c", "property": "lattice thermal conductivity", "of": {"temperature_K": 300}, "method": {"name": "the phonons' Boltzmann equation by relaxation times, with three-phonon and isotope scattering but none by spins, and wave-like tunnelling between branches, on forces from r²SCAN", "program": "The DFT code and phono3py 4.13, with our own scripts for the force constants", "known_error": "In our tests near 300 K, some in PBEsol, crystals that were too anharmonic for this method or had imaginary modes came out at 0.3 to 4 times the measured value."}, "notes": ["The crystal is taken as perfectly ordered, and any mixing of its elements on one kind of site, as in a solid solution, would usually lower the conductivity, and greatly if their masses differ widely.", "An element's sites are numbered in the order in which the structure lists them.", "Wavevectors q are in the reciprocal axes of the conventional cell.", "The remaining notes are on the crystal's structure and ground state.", "r²SCAN can choose the wrong magnetic order, or give one to a crystal that really has none."], "caution": "Some of these results are doubtful; see the notes after them.", "values": {"conductivity_W_per_m_K": null}, "structure": {"cell": {"a": 8.902, "b": 6.374, "c": 7.491, "beta": 114.98}, "sites": [["Ca", "4e", 0, 0.454, 0.25], ["Cu", "4a", 0, 0, 0], ["F", "4e", 0, 0.0663, 0.25], ["F", "8f", 0.0132, 0.293, 0.9747], ["F", "8f", 0.2278, 0.0221, 0.6173]], "relaxed_in": "r²SCAN", "starting_structure": "a calculated one from the Alexandria database"}, "ground_state": {"method": "r²SCAN", "program": "dft", "energy_above_hull_meV_per_atom": 9, "magnetic_order": "antiferromagnetic"}, "notes_on_the_results": {"notes": ["The conductivity isn't settled, since the fitted force constants give imaginary phonons, among them one of 5i cm⁻¹ at q = (1/2, 1/2, 0) (in the Brillouin zone of C2/c), with 100% of its kinetic energy on F (57% on F3 and 26% on F1), which may be the fit's error or a real instability.", "With the imaginary modes simply left out, phono3py gives 2.1 W/(m K) at 300 K, as a mean over directions, with principal values from 1.7 to 2.6. That is by relaxation times and tunnelling, and without four-phonon scattering. It may be far off, and counts as no value. In our test in DFT, five real crystals with modes of up to 110i cm⁻¹ came out at 0.3 to 1.9 times their measured conductivities.", "The forces are those of the antiferromagnetic state that was calculated, at 0 K. Its spins then have less symmetry than the crystal, so the fit averages the force constants over their domains, and misses the harmonic forces by 0.5%. Heat that the spins carry is left out, and so is their scattering of phonons. That scattering would lower the lattice's part, above all where the spins are disordered. In our test at 300 K, MnF₂, MnO and MnTe, and NiO and Fe₂O₃ with a U, came out at 0.7 to 1.4 times their measured conductivities, but Cr₂O₃ at 3.4 times.", "In its harmonic spectrum, by frozen waves, a mode at Γ or on the zone's boundary is too soft, beside the calculation's noise, to be sure of its frequency or that it's real.", "The remaining notes are on the crystal's structure and ground state.", "The crystal's relaxation began in space group P-1 with 14 atoms in the primitive cell, and ended within 0.03 Å of the higher symmetry of space group C2/c.", "Without a U, the gap in r²SCAN of a compound with moments on an open d shell can be several times too narrow."]}, "run_times": {"this_property": ["Drawing of randomly displaced supercells: 3 s on 4 vCPUs (Intel Xeon).", "r²SCAN single point, 54 runs (spin-polarised): from 24 s (140 atoms, 3 k-points) to 2.1 min (84 atoms, 3×3×3 k-mesh) on 16 vCPUs (AMD EPYC), summing to 57 min.", "PBEsol+U single point, 2 runs (28 atoms, spin-polarised): 6 s (30 k-points) and 26 s (120 k-points) on 16 vCPUs (AMD EPYC).", "PBEsol+U relaxation (28 atoms, 30 k-points, spin-polarised, 4 steps): 12 s on 16 vCPUs (AMD EPYC).", "PBEsol+U single point with band energies, 3 runs (28 atoms, 120 k-points, spin-polarised): from 31 s (bands at 15 k-points) to 59 s (bands at 111 k-points) on 16 vCPUs (AMD EPYC), summing to 2.1 min.", "PBEsol+U DFPT permittivity and Born charges with their ground state (28 atoms, 72 k-points, further k-points of its own for the field's response, spin-polarised): 1.9 min on 16 vCPUs (AMD EPYC).", "phono3py, harmonic phonons, after a fit of force constants to given forces (14 atoms, 630 q-points): 98 s on 16 vCPUs (AMD EPYC).", "phono3py, phonon Boltzmann transport by relaxation times with three-phonon scattering, after a fit of force constants to given forces (14 atoms, 630 q-points): 4.1 min on 16 vCPUs (AMD EPYC).", "Together these used 18 vCPU-hours."]}}